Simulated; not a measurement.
{"formula": "Tl2AgCo3F12", "space_group": "R-3m", "property": "Bader charges", "method": {"name": "r²SCAN+U (U = 2.3 eV on Co), with Bader's analysis of the density", "program": "our DFT code", "known_error": "In our tests on over 100 crystals, our DFT code's and VASP's mean charges of an element differed by 0.01 e in the median, and by about 0.3 e at most, in perchlorates, where our DFT code's match a calculation with all the electrons."}, "notes": ["A Bader charge is not an oxidation state: in a salt it's usually smaller, and in an alloy it also counts how the atoms share the space.", "Our own script averages the atoms' charges, and gives any maximum of the density on a bond between two like atoms of a non-metal or metalloid to those atoms.", "The values leave out spin–orbit coupling.", "The remaining notes are on the crystal's structure and ground state.", "In our tests on five chlorides and bromides, the gap in r²SCAN with a U was up to 1.5 eV too narrow. We have tested no fluoride, whose gap may be several eV too narrow.", "With spin–orbit coupling a gap in r²SCAN+U is usually too narrow, so it needn't be nearer the real one than the gap without.", "r²SCAN+U can choose the wrong magnetic order, or give one to a crystal that really has none."], "caution": "The crystal's structure or ground state is in some doubt; see the notes after the results.", "structure": {"cell": {"a": 7.444, "c": 16.618}, "sites": [["Tl", "6c", 0, 0, 0.3863], ["Ag", "3a", 0, 0, 0], ["Co", "9d", 0.5, 0, 0.5], ["F", "18h", 0.1279, 0.8721, 0.1561], ["F", "18h", 0.1531, 0.8469, 0.7233]], "relaxed_in": "r²SCAN+U (U = 2.3 eV on Co)", "starting_structure": "a calculated one from the Alexandria database"}, "values": {"mean_charges_e": {"Tl": 0.93, "Ag": 0.86, "Co": 1.99, "F": -0.72}, "mean_basin_volumes_Å3": {"Tl": 30.2, "Ag": 18.1, "Co": 7.2, "F": 13.8}}, "ground_state": {"method": "r²SCAN+U", "program": "our DFT code", "energy_above_hull_meV_per_atom": 61, "magnetic_order": "ferrimagnetic", "kind_of_order_is_decided_in_this_method": false}, "notes_on_the_results": {"notes": ["The remaining notes are on the crystal's structure and ground state.", "The magnetic order is undecided, since the lowest states are too close to rank with confidence.", "The gap depends on the order: in r²SCAN+U and on the same k-points, another state, with opposed spins and no net moment, has a gap that is 0.11 eV wider.", "In its magnetic order, a distortion shifts atoms by up to 0.03 Å, which is averaged out in the structure that is given."]}, "run_times": {"this_property": ["Our DFT code, r²SCAN+U single point with Bader charges (18 atoms, 6×6×6 k-mesh, spin-polarised): 1.8 min on 16 vCPUs (Intel Xeon)."]}}